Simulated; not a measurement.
{"formula": "In2GeTe4", "space_group": "I-42m", "property": "Seebeck coefficient against doping and temperature", "of": {"carriers": "holes"}, "method": {"name": "Boltzmann equation at a constant relaxation time, on HSE06's bands with spin–orbit coupling, as our own script fitted them to its levels and r²SCAN's", "program": "The DFT code and BoltzTraP2 26.3.1", "known_error": "In our tests on five undoped semimetals at 300 K, it had the wrong sign in two, and missed the measured coefficients by 8 to 79 μV/K, while it gave another, Fe₂VAl, a false gap of about 1 eV. In later tests with the DFT code on ScAs and WSi₂, whose bands overlap by over 1 eV, it had the right signs, and missed their small coefficients by up to 7 μV/K. In our tests on 16 doped crystals with gaps under 1 eV in r²SCAN, it missed 66 measured coefficients by 20 μV/K in the median, and nine in ten by under 70."}, "notes": ["BoltzTraP2 interpolated the bands from 283 k-points that symmetry leaves distinct, and misses further points near the edges by about 1 meV.", "The undoped values hang on the gap, and the coefficient above all on the assumption that electrons and holes have the same relaxation time. At 300 K they hold only for a perfect crystal, since a real one's defects can outnumber so few carriers.", "Each mass is that of one parabolic band with as many holes and the same conductivity or Seebeck coefficient. Those are of the holes alone, and count the undoped crystal's own among them.", "The values without an axis are for grains of all orientations side by side.", "While one sign of carrier conducts, the coefficient depends on how the relaxation time changes with energy, and not on its length. The second set of values has scattering in proportion to the density of states, which in doped crystals missed measurements by more, nearly always falling short, and sometimes had the wrong sign.", "The highest power factor is sought among the dopings of 10¹⁷ to 10²¹ per cm³ that give the coefficient the carriers' own sign, and leave the Fermi level within 0.5 eV of the gap.", "Doping only moves the Fermi level in the static crystal's bands, which is crude at 10²¹ per cm³. Phonon drag and polarons are left out, and whether the crystal can be so doped or so heated isn't calculated."], "caution": "Some of these results are doubtful; see the notes after them.", "structure": {"cell": {"a": 6.245, "c": 12.823}, "sites": [["In", "4d", 0, 0.5, 0.25], ["Ge", "2a", 0, 0, 0], ["Te", "8i", 0.2165, 0.2165, 0.3846]], "relaxed_in": "r²SCAN+rVV10", "starting_structure": "a calculated one from the Alexandria database"}, "values": {"net_doping_per_cm3": [1e+18, 1e+19, 1e+20, 1e+21], "seebeck_coefficient_microvolt_per_K": {"300 K": [546, 359, 169, 36], "600 K": [-43, 287, 237, 68], "900 K": [-66, 13, 242, 92]}, "seebeck_coefficient_with_scattering_by_density_of_states_microvolt_per_K": {"300 K": [415, 318, 141, 29], "600 K": [-244, -33, 201, 54], "900 K": [-177, -158, 128, 73]}, "seebeck_coefficient_by_axis_microvolt_per_K": {"a": {"300 K": [553, 364, 173, 37], "600 K": [21, 320, 242, 70], "900 K": [-12, 70, 254, 94]}, "c": {"300 K": [510, 334, 147, 20], "600 K": [-231, 114, 205, 45], "900 K": [-220, -181, 154, 71]}}, "conductivity_over_relaxation_time_1e18_per_ohm_m_s": {"300 K": [0.054, 0.54, 5.3, 45], "600 K": [0.47, 0.65, 5.0, 44], "900 K": [2.2, 2.1, 5.1, 42]}, "conductivity_over_relaxation_time_by_axis_1e18_per_ohm_m_s": {"a": {"300 K": [0.068, 0.68, 6.8, 62], "600 K": [0.53, 0.82, 6.6, 60], "900 K": [2.5, 2.5, 6.7, 58]}, "c": {"300 K": [0.027, 0.26, 2.3, 12], "600 K": [0.36, 0.32, 1.9, 11], "900 K": [1.7, 1.5, 1.8, 10]}}, "undoped_seebeck_coefficient_microvolt_per_K": {"300 K": -177, "600 K": -98, "900 K": -74}, "undoped_seebeck_coefficient_with_scattering_by_density_of_states_microvolt_per_K": {"300 K": -464, "600 K": -251, "900 K": -178}, "undoped_seebeck_coefficient_by_axis_microvolt_per_K": {"a": {"300 K": -105, "600 K": -38, "900 K": -21}, "c": {"300 K": -369, "600 K": -260, "900 K": -224}}, "undoped_conductivity_over_relaxation_time_1e18_per_ohm_m_s": {"300 K": 0.0098, "600 K": 0.49, "900 K": 2.3}, "undoped_conductivity_over_relaxation_time_by_axis_1e18_per_ohm_m_s": {"a": {"300 K": 0.011, "600 K": 0.54, "900 K": 2.5}, "c": {"300 K": 0.008, "600 K": 0.4, "900 K": 1.8}}, "undoped_carriers_of_each_sign_per_cm3": {"300 K": 5.7e+16, "600 K": 3.1e+18, "900 K": 1.6e+19}, "fermi_level_below_the_valence_band_top_eV": {"300 K": [-0.1, -0.04, 0.03, 0.23], "600 K": [-0.19, -0.14, -0.01, 0.22], "900 K": [-0.22, -0.19, -0.07, 0.21]}, "conductivity_mass_in_electron_masses": {"300 K": [0.52, 0.52, 0.53, 0.62], "600 K": [0.55, 0.55, 0.56, 0.64], "900 K": [0.59, 0.59, 0.6, 0.67]}, "seebeck_mass_in_electron_masses": {"300 K": [1.6, 1.6, 1.6, 1.2], "600 K": [1.5, 1.5, 1.4, 1.2], "900 K": [1.3, 1.3, 1.3, 1.1]}, "highest_power_factor_over_relaxation_time_1e10_W_per_m_K2_s": {"300 K": 15, "600 K": 33, "900 K": 48}, "doping_at_that_power_factor_per_cm3": {"300 K": 1e+20, "600 K": 3e+20, "900 K": 4e+20}, "seebeck_coefficient_at_that_power_factor_microvolt_per_K": {"300 K": 154, "600 K": 159, "900 K": 162}, "gap_of_these_bands_eV": 0.29}, "ground_state": {"method": "r²SCAN+rVV10", "program": "dft", "energy_above_hull_meV_per_atom": 114, "magnetic_order": "none"}, "notes_on_the_results": {"notes": ["The bands are r²SCAN's, corrected by a fit to HSE06's own levels at 39 k-points. Near the edges the fit misses a point that is left out of it by about 3 meV, on average.", "The bands have a gap of 0.29 eV, against a gap of 0.04 eV in r²SCAN with spin–orbit coupling. HSE06 was made self-consistent on a thin k-mesh, which can widen a narrow gap by about 0.05 eV.", "Within 0.3 eV of their top, the valence bands have maxima at the zone-boundary point k = (0.5, 0, 0.5) (4 valleys). Here k is in the reciprocal axes of the conventional cell. Valleys with a barrier of under 15 meV between them count as one.", "If the real crystal has a gap, even HSE06 may leave it too narrow or closed, since the structure was relaxed without one, which can move the bonds that set it.", "The undoped crystal's own electrons and holes change the coefficient by 10 μV/K or more up to 10¹⁸ per cm³ at 300 K, up to 10¹⁹ at 600 K and up to 10²⁰ at 900 K, and the second set's often at heavier doping and lower temperature too. Those values, of which some even have their sign reversed, hang on the gap, and on giving electrons and holes the same relaxation time.", "The remaining notes are on the crystal's structure and ground state.", "The ground state's bands, in r²SCAN+rVV10, touch or overlap only slightly, and that functional can close a real gap."]}, "run_times": {"this_property": ["r²SCAN single point, 3 runs (7 atoms): from 8 s (36 k-points) to 33 s (392 k-points) on 4 vCPUs (Intel Xeon), summing to 57 s.", "r²SCAN single point with band energies, 2 runs (7 atoms, 200 k-points): 23 s (bands at 9 k-points) and 57 s (bands at 100 k-points) on 4 vCPUs (Intel Xeon).", "r²SCAN single point with band energies (7 atoms, 200 k-points, bands at 280 k-points): 9 s on 16 vCPUs (AMD EPYC).", "r²SCAN+SOC single point with band energies, 9 runs (7 atoms, 200 k-points): from 8 s (bands at 12 k-points) to 75 s (bands at 74 k-points) on 16 vCPUs, summing to 4.1 min.", "Gaussian-process model of a hybrid's correction to the bands, 3 runs: 1 to 2 s each on 4 vCPUs (AMD EPYC), summing to 5 s.", "HSE06+SOC single point with band energies, 2 runs (7 atoms, 16 k-points, light settings): 60 s (bands at 15 k-points) and 2.8 min (bands at 19 k-points) on 16 vCPUs.", "BoltzTraP2, band interpolation and Boltzmann transport (7 atoms, 12 bands, 283 irreducible k-points): 12 s on 4 vCPUs (AMD EPYC).", "BoltzTraP2, band interpolation and search for valleys (7 atoms, 12 bands, 283 irreducible k-points): 8 s on 4 vCPUs (AMD EPYC).", "Together these used 2.3 vCPU-hours."]}}